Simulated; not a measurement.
{"formula": "Li2IrO3", "space_group": "C2/m", "property": "the optical frequencies, with the atoms that move in each", "method": {"name": "lattice dynamics at Γ, starting from the crystal as relaxed in HSE06", "program": "our DFT code", "run_in": "HSE06", "as_run": ["Our DFT code calculated the vibrations at Γ by perturbation theory in HSE06, for the relaxed crystal, in its magnetic order and averaged over that order's domains. The force constants come from a coarser k-mesh than usual, on which soft polar vibrations come out too soft."], "in_general": "The harmonic frequencies at the zone centre of the primitive cell are calculated in the ground state's own method and magnetic order, for a metal or an insulator. They leave out the longitudinal shift, anharmonicity and the rest of the zone, so they can't show that a crystal is stable. Against 15 or more crystals' measurements, r²SCAN's and HSE06's highest frequency was typically 2 or 3% off, more if soft. Our DFT code gives the force constants, or VASP the forces on displaced atoms, from which our own scripts take them. The scripts impose the crystal's symmetry and the acoustic sum rule, and find the modes."}, "notes": ["Our DFT code calculated the vibrations at Γ by perturbation theory in HSE06, for the relaxed crystal, in its magnetic order and averaged over that order's domains. The force constants come from a coarser k-mesh than usual, on which soft polar vibrations come out too soft."], "structure": {"cell": {"a": 5.178, "b": 8.794, "c": 5.116, "beta": 110.29}, "sites": [["Li", "2a", 0, 0, 0], ["Li", "2d", 0, 0.5, 0.5], ["Li", "4g", 0, 0.341, 0], ["Ir", "4h", 0, 0.1663, 0.5], ["O", "4i", 0.2366, 0, 0.7382], ["O", "8j", 0.2486, 0.1739, 0.2709]], "relaxed_in": "HSE06", "starting_structure": "a calculated one from the Open Quantum Materials Database"}, "values": {"lowest_optical_vibration_at_Γ_in_cm⁻¹": 140, "highest_vibration_at_Γ_without_the_longitudinal_shift_in_cm⁻¹": 626}, "notes_on_the_results": {"notes": ["Optical vibrations at Γ in cm⁻¹, each with the element that has the largest share of its kinetic energy: 140 (95% Li), 154 (82% Ir), 167 (89% Ir), 197 (95% Li), 206 (82% Ir), 211 (89% Li), 252 (79% Li), 281 (66% O), 285 (95% O), 294 (97% Li), 301 (94% O), 309 (58% Li), 332 (59% O), 339 (90% Li), 353 (94% Li), 355 (92% O), 359 (65% Li), 371 (88% Li), 387 (94% Li), 396 (94% Li), 405 (99% O), 476 (93% O), 514 (82% O), 515 (79% O), 530 (87% O), 538 (89% O), 561 (100% O), 562 (69% O), 574 (99% O), 582 (94% O), 583 (97% O), 602 (99% O), 626 (100% O).", "Each element's frequency in cm⁻¹, if one of its atoms moved in every primitive cell, all in step, with the other atoms held, as a root mean square over sites and directions: Li 318, Ir 229 and O 477. The root mean square of all the frequencies at Γ, with the three acoustic ones as zero, is 395 cm⁻¹."]}, "run_times": {"this_calculation": ["Our DFT code, HSE06 DFPT Γ-point phonons with their ground state (24 atoms, 24 k-points, spin-polarised): 2.6 h on 32 vCPUs (Intel Xeon)."]}}